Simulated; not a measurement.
{"formula": "Sr4Au3Sn", "space_group": "Pmm2", "property": "Bader charges", "method": {"name": "r²SCAN, with Bader's analysis of the density", "program": "our DFT code", "known_error": "In our tests on over 100 crystals, our DFT code's and VASP's mean charges of an element differed by 0.01 e in the median, and by about 0.3 e at most, in perchlorates, where our DFT code's match a calculation with all the electrons."}, "notes": ["Sites are numbered by element in the order of the structure's list, and are given only where an element's atoms differ by 0.05 e or more.", "A Bader charge is not an oxidation state: in a salt it's usually smaller, and in an alloy it also counts how the atoms share the space.", "Our own script averages the atoms' charges, and gives any maximum of the density on a bond between two like atoms of a non-metal or metalloid to those atoms.", "Electrons between the atoms, as in an electride, count as an atom's unless the density has a maximum there.", "The values leave out spin–orbit coupling."], "values": {"mean_charges_e": {"Sr": 1.35, "Au": -1.37, "Sn": -1.3}, "charges_of_unlike_sites_e": {"Au1": -1.29, "Au2": -1.31, "Au3": -1.5}, "mean_basin_volumes_Å3": {"Sr": 21.5, "Au": 39.1, "Sn": 43.3}}, "structure": {"cell": {"a": 4.331, "b": 4.812, "c": 11.834}, "sites": [["Sr", "1a", 0, 0, 0], ["Sr", "1b", 0, 0.5, 0.2873], ["Sr", "1c", 0.5, 0, 0.5014], ["Sr", "1d", 0.5, 0.5, 0.7747], ["Au", "1a", 0, 0, 0.7126], ["Au", "1b", 0, 0.5, 0.567], ["Au", "1c", 0.5, 0, 0.2208], ["Sn", "1d", 0.5, 0.5, 0.0669]], "relaxed_in": "r²SCAN", "starting_structure": "a calculated one from the Alexandria database"}, "ground_state": {"method": "r²SCAN", "program": "our DFT code", "energy_above_hull_meV_per_atom": 52, "magnetic_order": "none"}, "run_times": {"this_property": ["Our DFT code, r²SCAN single point with Bader charges (8 atoms, 336 k-points): 45 s on 4 vCPUs (AMD EPYC)."]}}